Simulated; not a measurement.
{"material": "TaB₂ on InAs(001)", "family": "semiconductors under one contact", "design": {"semiconductor": "InAs", "face": "(001)", "contact": "TaB2"}, "name": "TaB₂ on InAs(001)", "semiconductor": "InAs", "semiconductor_face": "(001)", "contact": "TaB2", "contact_structure": "AlB₂ type", "contact_space_group": "P6/mmm", "spin": "none, so any magnetic order is left out", "terminating_element": null, "segregated_element": null, "method": "Periodic cells of alternating semiconductor and contact, each with two interfaces and its own orientation of the contact, which takes the strain. The learned potential PET-MAD chose each cell's endings and arrangement. Our DFT code then relaxed all but the semiconductor's middle in r²SCAN (PAW, 480 eV). A barrier joins r²SCAN's Fermi level to the bulk's HSE06 band edges through the electrostatic potential in that middle, with spin–orbit coupling in the valence edge. It and the interface energy are means of the cell's two interfaces. The interface energy is against the bulk semiconductor and the strained contact, whose strain energy is the learned potential's, at the chemical potentials given, which are in the middle of any range that is left free, and against the pure element for any added atoms. That with no reservoir has each cell at the potentials that favour it least, of those that the two crystals allow. A relaxation has settled once its forces are under 0.12 eV/Å and the next step promises under 0.03 eV, or once they are under 0.35 eV/Å and two steps have gained under 0.03 eV.", "check_against_measurements": {"summary": "The calculated electron barriers were compared with 84 published values, for cleanly laid metals and a few silicides on 16 semiconductors, and their difference between two semiconductors under one contact was 0.42 eV off (root mean square), or 0.38 eV without two partly finished cases. Diamond, SiC, GaN and ZnO were then set aside, as their barriers had been 0.6 to 1.2 eV off in separate checks of changing the contact, and on the other eleven it was 0.30 eV off, against 0.58 eV for predicting none, with barriers that were 0.16 eV too low on average, and nearly 0.4 eV on ZnS, ZnTe and CdTe. The difference between two contacts on one III–V crystal was worse than predicting none, and so was that between two nitrides or other such compounds on Si or Ge. On Ge, counting a later comparison, six of the seven contacts that were calculated under 0.35 eV measure 0.49 to 0.60. The ordered alloys, InAs, GaSb, AlSb, AlP, BP, BAs, BeTe, CdSe, the polar faces of CdS, compound contacts on any of these but Si and Ge, hole barriers, interface energies and the effect of changing the face are unchecked.", "properties": {"electron barrier": {"bar": "missed, with an error in a change of 0.42 eV, against a bar of 0.40 and 1.50 for predicting no change, once two partly finished cases are counted", "least_change_taken_as_resolved": "0.45 eV"}}, "failed": {"a barrier's change between two contacts on one III–V crystal": "an error in a change of 0.22 eV, against a bar of 0.40 and 0.17 for predicting no change", "a barrier's change between two nitrides or other such compounds on Si or Ge": "an error in a change of 0.36 eV, against a bar of 0.40 and 0.26 for predicting no change"}}, "notes": ["arsenic's chemical potential is against its layers as r²SCAN relaxed them, which lie much further apart than in grey arsenic", "every interface is clean and at 0 K; the search lets the outer 3 to 4 Å of each crystal mix, which for a reactive metal can take up most or all of the contact, as that may be only 11 Å thick", "the search is short and can miss the lowest arrangement, and the barriers have no image lowering or band bending", "the k-mesh is shifted to leave out the zone's centre, so states at a band's very edge aren't sampled; a negative barrier means that the Fermi level lies in the band, and its size is rough", "VASP supplied the band edges' small steps from the k-mesh to the true extrema, and the spin–orbit shift"], "caution": "Some of these results are doubtful; see the notes after them.", "electron_barrier_eV": -0.41, "hole_barrier_eV": 0.66, "hse06_band_gap_eV": 0.25, "interface_energy_J_per_m2": 1.33, "interface_energy_with_no_reservoir_J_per_m2": 2.16, "values_are": "means over the cells", "cells_without_a_result": 0, "barrier_standard_error_eV": 0.14, "barrier_standard_error_is": "from these cells' scatter", "chemical_potentials_against_the_elements_eV": {"In": -0.39, "As": -0.39, "Ta": -1.02, "B": -0.51}, "cells": [{"contact_face": "(10-10)", "contact_strains_percent": [4.2, -2.6], "area_angstrom2": 93.3, "formula": "As46B88In40Ta54", "electron_barrier_eV": -0.46, "hole_barrier_eV": 0.71, "interface_energy_J_per_m2": 1.19, "rough_electron_barriers_at_the_semiconductors_upper_and_lower_faces_from_the_field_in_its_middle_eV": [-0.52, -0.39], "k_mesh": [4, 4, 1], "largest_force_eV_per_angstrom": 0.089, "relaxation_settled": true, "thickest_mixed_layer_angstrom": 0.0, "contact_atoms": 142, "contact_atoms_over_3.6_angstrom_from_the_semiconductors": 101, "structure_from_the_learned_potential": {"lattice_angstrom": [[4.319, 8.638, 0.0], [-8.638, 4.319, 0.0], [-3.463, 2.241, 40.889]], "species": ["Ta", "Ta", "Ta", "Ta", "Ta", "Ta", "Ta", "Ta", "Ta", "B", "B", "B", "B", "B", "B", "B", "B", "B", "B", "B", "B", "B", "B", "B", "B", "B", "Ta", "Ta", "Ta", "Ta", "Ta", "Ta", "Ta", "Ta", "Ta", "As", "As", "As", "As", "As", "As", "In", "In", "In", "In", "In", "As", "As", "As", "As", "As", "In", "In", "In", "In", "In", "As", "As", "As", "As", "As", "In", "In", "In", "In", "In", "As", "As", "As", "As", "As", "In", "In", "In", "In", "In", "As", "As", "As", "As", "As", "In", "In", "In", "In", "In", "As", "As", "As", "As", "As", "In", "In", "In", "In", "In", "As", "As", "As", "As", "As", "In", "In", "In", "In", "In", "As", "As", "As", "As", "As", "In", "In", "In", "In", "In", "As", "As", "As", "As", "As", "Ta", "Ta", "Ta", "Ta", "Ta", "Ta", "Ta", "Ta", "Ta", "B", "B", "B", "B", "B", "B", "B", "B", "B", "B", "B", "B", "B", "B", "B", "B", "B", "Ta", "Ta", "Ta", "Ta", "Ta", "Ta", "Ta", "Ta", "Ta", "B", "B", "B", "B", "B", "B", "B", "B", "B", "B", "B", "B", "B", "B", "B", "B", "B", "B", "Ta", "Ta", "Ta", "Ta", "Ta", "Ta", "Ta", "Ta", "Ta", "B", "B", "B", "B", "B", "B", "B", "B", "B", "B", "B", "B", "B", "B", "B", "B", "B", "B", "Ta", "Ta", "Ta", "Ta", "Ta", "Ta", "Ta", "Ta", "Ta", "B", "B", "B", "B", "B", "B", "B", "B", "B", "B", "B", "B", "B", "B", "B", "B", "B", "B"], "cartesian_positions_angstrom": [[-2.601, 11.214, -17.338], [-1.143, 6.908, -17.332], [0.292, 9.765, -17.324], [1.72, 5.458, -17.315], [3.168, 8.349, -17.315], [-4.04, 8.359, -17.314], [-5.44, 5.445, -17.291], [-2.623, 4.037, -17.286], [0.278, 2.593, -17.27], [-1.871, 9.062, -16.446], [-3.277, 6.236, -16.432], [-4.77, 3.247, -16.428], [1.017, 7.614, -16.434], [-4.757, 10.509, -16.434], [-7.623, 4.742, -16.417], [-0.45, 4.755, -16.4], [-1.88, 1.87, -16.397], [-6.196, 7.621, -16.4], [-1.151, 10.482, -15.596], [-4.028, 11.956, -15.586], [0.279, 6.181, -15.581], [-5.482, 9.059, -15.545], [-2.593, 7.635, -15.484], [-6.868, 6.152, -15.464], [-1.213, 3.347, -15.448], [1.733, 9.065, -15.436], [-0.435, 8.311, -14.788], [-3.311, 9.826, -14.769], [-6.186, 3.942, -14.736], [-4.73, 6.869, -14.744], [2.462, 6.893, -14.74], [-3.35, 2.559, -14.702], [-1.887, 5.543, -14.691], [-0.405, 1.172, -14.69], [0.972, 4.037, -14.676], [-4.067, 4.746, -13.358], [-5.362, 8.943, -13.296], [-1.062, 10.302, -13.218], [-4.083, 11.965, -13.197], [0.286, 6.281, -13.151], [0.295, 2.606, -12.622], [-2.25, 2.26, -11.896], [-2.268, 6.358, -11.713], [-6.058, 6.336, -11.546], [2.303, 6.476, -11.168], [-2.568, 10.83, -11.048], [-2.18, 4.261, -10.043], [2.127, 8.838, -10.064], [-2.277, 8.459, -9.973], [-6.405, 8.511, -9.866], [-6.423, 4.396, -9.77], [-0.038, 4.31, -8.471], [-0.024, 8.608, -8.483], [4.236, 8.734, -8.4], [-4.207, 4.263, -8.352], [-4.326, 8.603, -8.278], [0.002, 10.728, -6.888], [-4.309, 6.423, -6.838], [-4.316, 10.845, -6.902], [-0.011, 2.212, -6.866], [0.001, 6.466, -6.926], [2.16, 6.478, -5.344], [-2.16, 2.16, -5.344], [-2.16, 6.478, -5.344], [-2.16, 10.797, -5.344], [-6.478, 6.478, -5.344], [2.16, 8.638, -3.818], [-2.16, 4.319, -3.818], [-2.16, 8.638, -3.818], [-6.478, 4.319, -3.818], [2.16, 4.319, -3.818], [-4.319, 8.638, -2.29], [0.0, 0.0, -2.29], [0.0, 4.319, -2.29], [0.0, 8.638, -2.29], [-4.319, 4.319, -2.29], [-4.319, 10.797, -0.764], [0.0, 2.16, -0.764], [0.0, 6.478, -0.764], [-4.319, 2.16, -0.764], [-4.319, 6.478, -0.764], [-2.16, 6.478, 0.764], [-2.16, 10.797, 0.764], [-6.478, 6.478, 0.764], [2.16, 6.478, 0.764], [-2.16, 2.16, 0.764], [-2.16, 8.638, 2.29], [-6.478, 4.319, 2.29], [2.16, 4.319, 2.29], [2.16, 8.638, 2.29], [-2.16, 4.319, 2.29], [0.0, 4.319, 3.818], [0.0, 8.638, 3.818], [-4.319, 4.319, 3.818], [-4.319, 8.638, 3.818], [4.319, 8.638, 3.818], [0.0, 6.478, 5.344], [-4.319, 2.16, 5.344], [-4.319, 6.478, 5.344], [-4.319, 10.797, 5.344], [0.0, 2.16, 5.344], [-6.473, 6.467, 6.843], [2.132, 6.527, 6.843], [-2.176, 2.264, 6.894], [-2.16, 6.48, 6.858], [-2.123, 10.713, 6.828], [1.968, 4.332, 8.364], [-6.341, 4.246, 8.361], [-1.984, 8.609, 8.44], [1.862, 8.682, 8.417], [-2.076, 4.404, 8.507], [4.242, 8.624, 9.429], [-4.374, 8.873, 9.536], [-4.254, 4.359, 10.094], [0.054, 4.59, 10.256], [-0.014, 7.873, 10.381], [3.219, 6.826, 11.386], [-3.885, 6.925, 11.424], [-2.322, 9.934, 11.516], [-2.438, 2.604, 11.574], [0.53, 1.303, 11.638], [1.091, 6.255, 12.905], [-4.579, 9.13, 12.951], [-1.763, 7.707, 12.963], [-0.265, 3.44, 12.964], [-3.22, 4.811, 12.976], [-3.248, 11.996, 12.99], [2.609, 9.08, 12.995], [-6.021, 6.3, 13.004], [-0.277, 10.592, 13.007], [-1.045, 5.55, 13.683], [-5.375, 4.119, 13.695], [0.427, 8.417, 13.687], [1.879, 4.125, 13.69], [-2.403, 2.642, 13.781], [-2.455, 9.864, 13.786], [3.273, 6.952, 13.809], [-3.884, 6.983, 13.829], [2.566, 5.541, 14.635], [-0.301, 6.986, 14.64], [-1.732, 4.101, 14.644], [-3.165, 8.422, 14.661], [1.163, 9.85, 14.655], [-1.745, 11.308, 14.656], [1.177, 2.729, 14.658], [-4.615, 5.54, 14.671], [3.992, 8.361, 14.681], [-6.802, 4.843, 15.526], [-0.977, 1.928, 15.528], [-3.888, 3.382, 15.532], [-1.014, 9.14, 15.539], [0.418, 4.842, 15.545], [-3.906, 10.559, 15.553], [-2.454, 6.262, 15.554], [1.85, 7.687, 15.555], [-5.317, 7.72, 15.557], [-3.165, 8.423, 16.459], [-0.302, 6.985, 16.442], [2.574, 5.539, 16.445], [-4.622, 5.538, 16.448], [-1.732, 4.097, 16.436], [1.152, 2.682, 16.436], [-1.738, 11.31, 16.439], [1.154, 9.863, 16.437], [4.019, 8.415, 16.45], [-3.895, 6.98, 17.346], [-1.016, 5.54, 17.342], [1.86, 4.112, 17.345], [-5.345, 4.108, 17.329], [-2.444, 2.661, 17.326], [0.428, 1.228, 17.336], [-2.449, 9.863, 17.344], [0.422, 8.426, 17.341], [3.294, 6.977, 17.344], [-3.175, 4.819, 18.224], [-0.29, 3.382, 18.218], [-6.06, 6.27, 18.219], [-0.29, 10.59, 18.218], [2.589, 9.145, 18.218], [-3.179, 12.026, 18.217], [-1.733, 7.7, 18.231], [1.137, 6.265, 18.227], [-4.615, 9.141, 18.23], [-3.898, 6.979, 19.121], [-1.018, 5.538, 19.12], [1.862, 4.108, 19.121], [-5.338, 4.11, 19.113], [-2.45, 2.667, 19.114], [0.425, 1.227, 19.113], [-2.453, 9.866, 19.114], [0.424, 8.427, 19.113], [3.3, 6.982, 19.114], [-4.621, 5.546, 20.012], [-1.733, 4.102, 20.013], [1.144, 2.667, 20.012], [-1.733, 11.309, 20.003], [1.145, 9.87, 20.003], [4.022, 8.423, 20.001], [-3.177, 8.419, 20.008], [-0.3, 6.98, 20.009], [2.58, 5.545, 20.005], [-3.894, 3.395, 20.898], [-1.009, 1.947, 20.898], [-6.776, 4.83, 20.9], [-1.016, 9.146, 20.887], [1.86, 7.709, 20.886], [-3.892, 10.582, 20.886], [-2.46, 6.257, 20.902], [0.424, 4.82, 20.904], [-5.341, 7.703, 20.902], [-4.626, 5.548, 21.805], [-1.732, 4.104, 21.805], [1.145, 2.666, 21.792], [-1.73, 11.309, 21.776], [1.139, 9.874, 21.777], [4.028, 8.42, 21.772], [-3.177, 8.419, 21.78], [-0.301, 6.98, 21.78], [2.58, 5.55, 21.773], [-5.337, 4.114, 22.696], [-2.451, 2.678, 22.683], [0.423, 1.218, 22.679], [-2.446, 9.864, 22.666], [0.412, 8.428, 22.665], [3.3, 6.982, 22.661], [-3.91, 6.977, 22.689], [-1.02, 5.535, 22.694], [1.868, 4.117, 22.684]]}, "structure_relaxed_in_r2scan": {"lattice_angstrom": [[4.319, 8.638, 0.0], [-8.638, 4.319, 0.0], [-3.504, 2.173, 41.069]], "species": ["Ta", "Ta", "Ta", "Ta", "Ta", "Ta", "Ta", "Ta", "Ta", "B", "B", "B", "B", "B", "B", "B", "B", "B", "B", "B", "B", "B", "B", "B", "B", "B", "Ta", "Ta", "Ta", "Ta", "Ta", "Ta", "Ta", "Ta", "Ta", "As", "As", "As", "As", "As", "As", "In", "In", "In", "In", "In", "As", "As", "As", "As", "As", "In", "In", "In", "In", "In", "As", "As", "As", "As", "As", "In", "In", "In", "In", "In", "As", "As", "As", "As", "As", "In", "In", "In", "In", "In", "As", "As", "As", "As", "As", "In", "In", "In", "In", "In", "As", "As", "As", "As", "As", "In", "In", "In", "In", "In", "As", "As", "As", "As", "As", "In", "In", "In", "In", "In", "As", "As", "As", "As", "As", "In", "In", "In", "In", "In", "As", "As", "As", "As", "As", "Ta", "Ta", "Ta", "Ta", "Ta", "Ta", "Ta", "Ta", "Ta", "B", "B", "B", "B", "B", "B", "B", "B", "B", "B", "B", "B", "B", "B", "B", "B", "B", "Ta", "Ta", "Ta", "Ta", "Ta", "Ta", "Ta", "Ta", "Ta", "B", "B", "B", "B", "B", "B", "B", "B", "B", "B", "B", "B", "B", "B", "B", "B", "B", "B", "Ta", "Ta", "Ta", "Ta", "Ta", "Ta", "Ta", "Ta", "Ta", "B", "B", "B", "B", "B", "B", "B", "B", "B", "B", "B", "B", "B", "B", "B", "B", "B", "B", "Ta", "Ta", "Ta", "Ta", "Ta", "Ta", "Ta", "Ta", "Ta", "B", "B", "B", "B", "B", "B", "B", "B", "B", "B", "B", "B", "B", "B", "B", "B", "B", "B"], "cartesian_positions_angstrom": [[-2.577, 11.308, -17.48], [-1.135, 6.973, -17.48], [0.324, 9.85, -17.461], [1.753, 5.551, -17.501], [3.162, 8.405, -17.458], [-4.013, 8.438, -17.456], [-5.447, 5.532, -17.455], [-2.597, 4.107, -17.436], [0.288, 2.671, -17.398], [-1.855, 9.134, -16.576], [-3.274, 6.286, -16.576], [-4.729, 3.359, -16.533], [1.044, 7.696, -16.548], [-4.747, 10.588, -16.546], [-7.61, 4.823, -16.529], [-0.426, 4.827, -16.536], [-1.871, 1.94, -16.5], [-6.193, 7.692, -16.54], [-1.129, 10.567, -15.73], [-4.011, 12.023, -15.682], [0.314, 6.259, -15.718], [-5.489, 9.147, -15.678], [-2.571, 7.705, -15.615], [-6.836, 6.221, -15.591], [-1.213, 3.433, -15.566], [1.748, 9.136, -15.552], [-0.422, 8.402, -14.911], [-3.294, 9.879, -14.883], [-6.145, 4.019, -14.845], [-4.697, 6.961, -14.923], [2.473, 6.933, -14.811], [-3.356, 2.62, -14.781], [-1.863, 5.615, -14.858], [-0.397, 1.242, -14.826], [0.995, 4.14, -14.798], [-4.008, 4.96, -13.409], [-5.335, 8.954, -13.396], [-1.105, 10.379, -13.29], [-4.036, 12.08, -13.361], [0.124, 6.378, -13.202], [0.248, 2.714, -12.716], [-2.286, 2.154, -11.987], [-2.076, 6.148, -11.494], [-6.516, 6.352, -11.148], [2.421, 6.517, -11.405], [-2.756, 10.732, -11.166], [-2.162, 4.034, -9.954], [2.147, 8.793, -10.079], [-2.24, 8.4, -9.987], [-6.407, 8.646, -9.829], [-6.427, 4.215, -9.71], [-0.014, 4.29, -8.418], [-0.0, 8.593, -8.516], [4.225, 8.686, -8.388], [-4.201, 4.242, -8.306], [-4.282, 8.57, -8.3], [-0.002, 10.693, -6.862], [-4.313, 6.414, -6.818], [-4.318, 10.806, -6.878], [-0.007, 2.172, -6.843], [-0.0, 6.47, -6.905], [2.16, 6.478, -5.344], [-2.16, 2.16, -5.344], [-2.16, 6.478, -5.344], [-2.16, 10.797, -5.344], [-6.478, 6.478, -5.344], [2.16, 8.638, -3.818], [-2.16, 4.319, -3.818], [-2.16, 8.638, -3.818], [-6.478, 4.319, -3.818], [2.16, 4.319, -3.818], [-4.319, 8.638, -2.29], [0.0, 0.0, -2.29], [0.0, 4.319, -2.29], [0.0, 8.638, -2.29], [-4.319, 4.319, -2.29], [-4.319, 10.797, -0.764], [0.0, 2.16, -0.764], [0.0, 6.478, -0.764], [-4.319, 2.16, -0.764], [-4.319, 6.478, -0.764], [-2.16, 6.478, 0.764], [-2.16, 10.797, 0.764], [-6.478, 6.478, 0.764], [2.16, 6.478, 0.764], [-2.16, 2.16, 0.764], [-2.16, 8.638, 2.29], [-6.478, 4.319, 2.29], [2.16, 4.319, 2.29], [2.16, 8.638, 2.29], [-2.16, 4.319, 2.29], [0.0, 4.319, 3.818], [0.0, 8.638, 3.818], [-4.319, 4.319, 3.818], [-4.319, 8.638, 3.818], [4.319, 8.638, 3.818], [0.0, 6.478, 5.344], [-4.319, 2.16, 5.344], [-4.319, 6.478, 5.344], [-4.319, 10.797, 5.344], [0.0, 2.16, 5.344], [-6.476, 6.467, 6.859], [2.135, 6.526, 6.884], [-2.173, 2.167, 6.894], [-2.153, 6.466, 6.848], [-2.124, 10.692, 6.831], [2.041, 4.316, 8.378], [-6.373, 4.231, 8.336], [-1.995, 8.576, 8.408], [1.833, 8.661, 8.467], [-1.832, 4.342, 8.404], [4.224, 8.63, 9.487], [-4.326, 8.844, 9.641], [-4.098, 4.631, 9.668], [0.203, 4.552, 10.337], [-0.178, 7.706, 10.353], [3.188, 6.886, 11.45], [-3.982, 6.723, 11.327], [-2.339, 9.953, 11.544], [-2.588, 2.708, 11.556], [0.547, 1.307, 11.671], [1.08, 6.26, 12.924], [-4.611, 9.126, 12.961], [-1.84, 7.712, 12.977], [-0.325, 3.44, 13.002], [-3.225, 4.843, 13.064], [-3.262, 12.004, 13.032], [2.553, 9.118, 13.039], [-6.022, 6.319, 13.07], [-0.316, 10.596, 13.089], [-1.064, 5.565, 13.704], [-5.397, 4.138, 13.756], [0.376, 8.422, 13.727], [1.846, 4.13, 13.729], [-2.425, 2.664, 13.836], [-2.499, 9.846, 13.84], [3.259, 6.96, 13.842], [-3.908, 7.015, 13.895], [2.544, 5.545, 14.662], [-0.337, 6.996, 14.648], [-1.758, 4.125, 14.708], [-3.197, 8.437, 14.727], [1.126, 9.852, 14.712], [-1.772, 11.318, 14.708], [1.121, 2.714, 14.689], [-4.638, 5.552, 14.734], [3.974, 8.416, 14.703], [-6.803, 4.827, 15.597], [-1.017, 1.931, 15.616], [-3.922, 3.389, 15.609], [-1.046, 9.134, 15.621], [0.389, 4.841, 15.588], [-3.93, 10.585, 15.628], [-2.468, 6.28, 15.64], [1.821, 7.71, 15.605], [-5.373, 7.74, 15.628], [-3.202, 8.436, 16.52], [-0.327, 6.994, 16.484], [2.55, 5.551, 16.492], [-4.643, 5.548, 16.509], [-1.755, 4.112, 16.499], [1.111, 2.68, 16.482], [-1.771, 11.313, 16.5], [1.121, 9.861, 16.499], [3.994, 8.43, 16.49], [-3.92, 6.994, 17.396], [-1.04, 5.552, 17.391], [1.828, 4.12, 17.392], [-5.38, 4.118, 17.377], [-2.463, 2.662, 17.376], [0.401, 1.23, 17.388], [-2.482, 9.872, 17.396], [0.398, 8.426, 17.389], [3.272, 6.988, 17.392], [-3.21, 4.825, 18.285], [-0.317, 3.4, 18.276], [-6.079, 6.288, 18.279], [-0.318, 10.587, 18.273], [2.565, 9.14, 18.274], [-3.208, 12.028, 18.282], [-1.76, 7.702, 18.291], [1.11, 6.268, 18.282], [-4.649, 9.152, 18.29], [-3.922, 6.984, 19.166], [-1.048, 5.544, 19.161], [1.835, 4.109, 19.16], [-5.365, 4.119, 19.161], [-2.475, 2.678, 19.16], [0.397, 1.235, 19.162], [-2.476, 9.87, 19.161], [0.399, 8.434, 19.158], [3.274, 6.991, 19.16], [-4.646, 5.558, 20.075], [-1.76, 4.105, 20.073], [1.113, 2.67, 20.068], [-1.751, 11.316, 20.061], [1.12, 9.875, 20.062], [3.999, 8.439, 20.062], [-3.203, 8.425, 20.061], [-0.327, 6.992, 20.063], [2.552, 5.554, 20.06], [-3.929, 3.413, 20.95], [-1.052, 1.946, 20.945], [-6.797, 4.831, 20.946], [-1.032, 9.165, 20.936], [1.829, 7.71, 20.935], [-3.912, 10.591, 20.934], [-2.474, 6.264, 20.943], [0.398, 4.831, 20.944], [-5.368, 7.716, 20.946], [-4.658, 5.562, 21.865], [-1.756, 4.105, 21.864], [1.119, 2.666, 21.833], [-1.755, 11.312, 21.834], [1.116, 9.88, 21.831], [3.999, 8.428, 21.827], [-3.196, 8.429, 21.827], [-0.322, 6.997, 21.826], [2.563, 5.558, 21.822], [-5.363, 4.112, 22.752], [-2.482, 2.678, 22.736], [0.402, 1.235, 22.735], [-2.47, 9.877, 22.714], [0.394, 8.442, 22.716], [3.274, 6.994, 22.711], [-3.926, 6.989, 22.731], [-1.048, 5.547, 22.733], [1.841, 4.118, 22.726]]}}, {"contact_face": "(0001)", "contact_strains_percent": [-1.2, -4.9], "area_angstrom2": 93.3, "formula": "As47B96In40Ta60", "electron_barrier_eV": -0.14, "hole_barrier_eV": 0.39, "interface_energy_J_per_m2": 1.43, "k_mesh": [4, 2, 1], "largest_force_eV_per_angstrom": 0.092, "relaxation_settled": true, "thickest_mixed_layer_angstrom": 0.0, "contact_atoms": 156, "contact_atoms_over_3.6_angstrom_from_the_semiconductors": 132, "structure_from_the_learned_potential": {"lattice_angstrom": [[4.319, 4.319, 0.0], [-12.957, 8.638, 0.0], [8.591, -2.314, 41.054]], "species": ["B", "B", "B", "B", "B", "B", "B", "B", "B", "B", "B", "B", "B", "B", "B", "B", "B", "B", "B", "B", "B", "B", "B", "B", "Ta", "Ta", "Ta", "Ta", "Ta", "Ta", "Ta", "Ta", "Ta", "Ta", "Ta", "Ta", "As", "As", "As", "As", "As", "As", "In", "In", "In", "In", "In", "As", "As", "As", "As", "As", "In", "In", "In", "In", "In", "As", "As", "As", "As", "As", "In", "In", "In", "In", "In", "As", "As", "As", "As", "As", "In", "In", "In", "In", "In", "As", "As", "As", "As", "As", "In", "In", "In", "In", "In", "As", "As", "As", "As", "As", "In", "In", "In", "In", "In", "As", "As", "As", "As", "As", "In", "In", "In", "In", "In", "As", "As", "As", "As", "As", "In", "In", "In", "In", "In", "As", "As", "As", "As", "As", "As", "Ta", "Ta", "Ta", "Ta", "Ta", "Ta", "Ta", "Ta", "Ta", "Ta", "Ta", "Ta", "B", "B", "B", "B", "B", "B", "B", "B", "B", "B", "B", "B", "B", "B", "B", "B", "B", "B", "B", "B", "B", "B", "B", "B", "Ta", "Ta", "Ta", "Ta", "Ta", "Ta", "Ta", "Ta", "Ta", "Ta", "Ta", "Ta", "B", "B", "B", "B", "B", "B", "B", "B", "B", "B", "B", "B", "B", "B", "B", "B", "B", "B", "B", "B", "B", "B", "B", "B", "Ta", "Ta", "Ta", "Ta", "Ta", "Ta", "Ta", "Ta", "Ta", "Ta", "Ta", "Ta", "B", "B", "B", "B", "B", "B", "B", "B", "B", "B", "B", "B", "B", "B", "B", "B", "B", "B", "B", "B", "B", "B", "B", "B", "Ta", "Ta", "Ta", "Ta", "Ta", "Ta", "Ta", "Ta", "Ta", "Ta", "Ta", "Ta"], "cartesian_positions_angstrom": [[-2.384, 6.889, -16.201], [-10.555, 10.708, -16.203], [1.194, 3.278, -16.201], [-12.715, 8.559, -16.196], [-4.071, 6.406, -16.192], [-11.038, 9.035, -16.192], [-6.228, 4.249, -16.19], [-0.475, 2.797, -16.19], [1.68, 4.966, -16.189], [-1.185, 5.687, -16.187], [-4.552, 4.726, -16.187], [-7.441, 5.448, -16.184], [-6.961, 7.133, -16.183], [-8.88, 11.19, -16.185], [-1.675, 4.002, -16.182], [0.479, 6.17, -16.179], [-9.832, 7.833, -16.178], [-5.277, 7.614, -16.175], [-0.96, 1.129, -16.177], [-3.353, 3.521, -16.171], [-8.161, 8.324, -16.169], [-4.797, 9.285, -16.17], [-7.676, 9.989, -16.166], [-5.998, 10.476, -16.159], [2.876, 3.74, -14.639], [-5.764, 5.94, -14.618], [-2.872, 5.242, -14.615], [-3.572, 8.082, -14.608], [0.007, 4.476, -14.588], [-7.209, 11.687, -14.589], [0.754, 1.606, -14.571], [-2.158, 2.327, -14.564], [-9.374, 9.5, -14.559], [-8.619, 6.638, -14.541], [-0.73, 7.378, -14.534], [-6.48, 8.795, -14.515], [-12.923, 8.613, -12.608], [0.455, 6.045, -12.606], [-4.49, 4.933, -12.602], [-0.483, 2.893, -12.595], [-4.665, 9.137, -12.559], [-7.81, 10.002, -12.528], [-10.02, 7.525, -12.045], [2.277, 2.32, -11.868], [-2.233, 6.708, -11.834], [-6.69, 6.566, -11.76], [-2.191, 2.265, -10.61], [-6.512, 8.657, -10.083], [-2.277, 8.691, -10.021], [-10.64, 8.93, -9.946], [-2.196, 4.687, -9.803], [2.161, 4.151, -9.797], [-4.415, 8.563, -8.47], [-12.849, 8.545, -8.434], [-4.46, 4.387, -8.424], [-8.507, 8.596, -8.391], [-0.039, 4.322, -8.285], [0.001, 2.089, -6.894], [-8.653, 6.42, -6.906], [-8.604, 10.756, -6.867], [0.007, 6.538, -6.878], [-4.341, 6.487, -6.85], [-6.478, 10.797, -5.344], [-2.16, 6.478, -5.344], [-6.478, 6.478, -5.344], [2.16, 2.16, -5.344], [-2.16, 2.16, -5.344], [-10.797, 8.638, -3.818], [-6.478, 4.319, -3.818], [-6.478, 8.638, -3.818], [2.16, 4.319, -3.818], [-2.16, 4.319, -3.818], [-4.319, 8.638, -2.29], [0.0, 4.319, -2.29], [-4.319, 4.319, -2.29], [-8.638, 8.638, -2.29], [0.0, 0.0, -2.29], [-8.638, 6.478, -0.764], [0.0, 6.478, -0.764], [-4.319, 6.478, -0.764], [-8.638, 10.797, -0.764], [0.0, 2.16, -0.764], [-2.16, 6.478, 0.764], [2.16, 2.16, 0.764], [-2.16, 2.16, 0.764], [-6.478, 6.478, 0.764], [-6.478, 10.797, 0.764], [-6.478, 4.319, 2.29], [2.16, 4.319, 2.29], [-2.16, 4.319, 2.29], [-6.478, 8.638, 2.29], [-10.797, 8.638, 2.29], [0.0, 4.319, 3.818], [-8.638, 8.638, 3.818], [0.0, 0.0, 3.818], [-4.319, 4.319, 3.818], [-4.319, 8.638, 3.818], [0.0, 6.478, 5.344], [-8.638, 10.797, 5.344], [0.0, 2.16, 5.344], [-4.319, 6.478, 5.344], [-8.638, 6.478, 5.344], [2.179, 2.077, 6.875], [-6.471, 6.523, 6.874], [-6.486, 10.771, 6.875], [-2.16, 2.17, 6.833], [-2.18, 6.567, 6.873], [-2.448, 4.352, 8.32], [2.428, 4.296, 8.322], [-6.492, 8.645, 8.447], [-2.155, 8.723, 8.448], [-10.823, 8.562, 8.458], [-0.013, 4.326, 9.136], [-4.315, 8.735, 10.166], [-8.678, 8.57, 10.193], [-4.508, 4.4, 10.343], [-12.82, 8.584, 10.342], [-6.721, 6.708, 11.039], [-6.31, 10.576, 11.044], [-2.64, 6.627, 11.105], [0.54, 6.026, 11.112], [-10.394, 10.667, 11.11], [-0.618, 2.633, 11.114], [-8.681, 6.486, 12.955], [-6.524, 8.645, 12.995], [-0.776, 7.22, 13.041], [0.693, 1.432, 13.046], [-0.041, 4.329, 13.076], [-2.2, 2.167, 13.092], [-3.649, 7.929, 13.12], [-2.962, 5.04, 13.126], [-9.393, 9.362, 13.123], [-5.791, 5.73, 13.136], [-7.252, 11.562, 13.135], [2.877, 3.616, 13.129], [-4.853, 9.136, 14.665], [-7.005, 6.964, 14.664], [-6.039, 10.326, 14.664], [-5.336, 7.452, 14.671], [-8.192, 8.154, 14.665], [-7.495, 5.297, 14.671], [-7.708, 9.839, 14.672], [-1.242, 5.524, 14.68], [-9.869, 7.674, 14.673], [1.156, 3.131, 14.679], [0.427, 6.009, 14.689], [-1.722, 3.844, 14.689], [-2.447, 6.722, 14.695], [-0.512, 2.645, 14.69], [-3.406, 3.353, 14.699], [-1.972, 8.396, 14.702], [1.636, 4.81, 14.692], [-10.596, 10.57, 14.697], [-4.123, 6.243, 14.702], [-0.998, 0.982, 14.7], [-8.92, 11.048, 14.704], [-11.071, 8.895, 14.703], [-4.607, 4.55, 14.717], [-8.437, 12.741, 14.72], [-3.649, 7.928, 16.354], [-0.767, 7.196, 16.366], [-5.809, 5.767, 16.356], [-2.92, 5.044, 16.362], [-0.042, 4.326, 16.357], [2.836, 3.607, 16.363], [-7.232, 11.521, 16.358], [-2.201, 2.166, 16.359], [0.683, 1.455, 16.366], [-9.392, 9.361, 16.354], [-6.521, 8.644, 16.351], [-8.68, 6.484, 16.352], [-7.486, 5.288, 18.071], [-4.607, 4.568, 18.07], [-5.326, 7.448, 18.07], [-2.449, 6.728, 18.072], [0.435, 6.007, 18.075], [-1.004, 0.97, 18.075], [-11.078, 8.888, 18.072], [-1.725, 3.848, 18.075], [1.156, 3.131, 18.076], [-8.919, 11.047, 18.071], [-6.042, 10.327, 18.07], [-8.202, 8.168, 18.07], [-1.964, 8.403, 18.072], [-3.401, 3.364, 18.075], [-4.123, 6.244, 18.07], [-1.241, 5.522, 18.076], [1.64, 4.805, 18.075], [-8.436, 12.723, 18.072], [-9.876, 7.683, 18.072], [-0.52, 2.646, 18.076], [-10.594, 10.564, 18.073], [-7.716, 9.843, 18.071], [-4.84, 9.122, 18.07], [-7.0, 6.964, 18.07], [-3.644, 7.924, 19.78], [-0.764, 7.204, 19.776], [-5.802, 5.765, 19.776], [-2.924, 5.044, 19.777], [-0.043, 4.326, 19.78], [2.838, 3.607, 19.778], [-7.239, 11.525, 19.777], [-2.202, 2.166, 19.779], [0.679, 1.447, 19.776], [-9.398, 9.366, 19.78], [-6.521, 8.645, 19.776], [-8.68, 6.486, 19.776], [-7.484, 5.288, 21.482], [-4.605, 4.566, 21.484], [-5.326, 7.446, 21.483], [-2.446, 6.724, 21.485], [0.434, 6.007, 21.485], [-1.005, 0.971, 21.486], [-11.082, 8.89, 21.486], [-1.727, 3.848, 21.486], [1.155, 3.13, 21.486], [-8.922, 11.05, 21.485], [-6.044, 10.329, 21.483], [-8.203, 8.168, 21.483], [-1.961, 8.401, 21.485], [-3.401, 3.363, 21.485], [-4.121, 6.24, 21.484], [-1.242, 5.522, 21.486], [1.64, 4.804, 21.488], [-8.438, 12.724, 21.486], [-9.878, 7.685, 21.484], [-0.521, 2.645, 21.486], [-10.597, 10.566, 21.486], [-7.717, 9.844, 21.483], [-4.84, 9.123, 21.483], [-7.0, 6.963, 21.483], [-3.646, 7.921, 23.195], [-0.761, 7.198, 23.199], [-5.802, 5.765, 23.198], [-2.923, 5.038, 23.207], [-0.046, 4.325, 23.201], [2.837, 3.611, 23.203], [-7.239, 11.524, 23.2], [-2.204, 2.169, 23.206], [0.676, 1.452, 23.201], [-9.394, 9.369, 23.199], [-6.522, 8.646, 23.2], [-8.682, 6.487, 23.199]]}, "structure_relaxed_in_r2scan": {"lattice_angstrom": [[4.319, 4.319, 0.0], [-12.957, 8.638, 0.0], [8.585, -2.316, 41.137]], "species": ["B", "B", "B", "B", "B", "B", "B", "B", "B", "B", "B", "B", "B", "B", "B", "B", "B", "B", "B", "B", "B", "B", "B", "B", "Ta", "Ta", "Ta", "Ta", "Ta", "Ta", "Ta", "Ta", "Ta", "Ta", "Ta", "Ta", "As", "As", "As", "As", "As", "As", "In", "In", "In", "In", "In", "As", "As", "As", "As", "As", "In", "In", "In", "In", "In", "As", "As", "As", "As", "As", "In", "In", "In", "In", "In", "As", "As", "As", "As", "As", "In", "In", "In", "In", "In", "As", "As", "As", "As", "As", "In", "In", "In", "In", "In", "As", "As", "As", "As", "As", "In", "In", "In", "In", "In", "As", "As", "As", "As", "As", "In", "In", "In", "In", "In", "As", "As", "As", "As", "As", "In", "In", "In", "In", "In", "As", "As", "As", "As", "As", "As", "Ta", "Ta", "Ta", "Ta", "Ta", "Ta", "Ta", "Ta", "Ta", "Ta", "Ta", "Ta", "B", "B", "B", "B", "B", "B", "B", "B", "B", "B", "B", "B", "B", "B", "B", "B", "B", "B", "B", "B", "B", "B", "B", "B", "Ta", "Ta", "Ta", "Ta", "Ta", "Ta", "Ta", "Ta", "Ta", "Ta", "Ta", "Ta", "B", "B", "B", "B", "B", "B", "B", "B", "B", "B", "B", "B", "B", "B", "B", "B", "B", "B", "B", "B", "B", "B", "B", "B", "Ta", "Ta", "Ta", "Ta", "Ta", "Ta", "Ta", "Ta", "Ta", "Ta", "Ta", "Ta", "B", "B", "B", "B", "B", "B", "B", "B", "B", "B", "B", "B", "B", "B", "B", "B", "B", "B", "B", "B", "B", "B", "B", "B", "Ta", "Ta", "Ta", "Ta", "Ta", "Ta", "Ta", "Ta", "Ta", "Ta", "Ta", "Ta"], "cartesian_positions_angstrom": [[-2.367, 6.89, -16.241], [-10.561, 10.707, -16.231], [1.198, 3.28, -16.243], [-12.719, 8.556, -16.225], [-4.06, 6.412, -16.242], [-11.042, 9.029, -16.215], [-6.217, 4.255, -16.228], [-0.472, 2.796, -16.238], [1.687, 4.966, -16.235], [-1.172, 5.691, -16.238], [-4.536, 4.732, -16.232], [-7.426, 5.453, -16.222], [-6.962, 7.131, -16.207], [-8.881, 11.186, -16.224], [-1.664, 4.007, -16.239], [0.492, 6.175, -16.234], [-9.835, 7.828, -16.199], [-5.265, 7.608, -16.22], [-0.956, 1.124, -16.228], [-3.342, 3.529, -16.226], [-8.161, 8.314, -16.205], [-4.784, 9.288, -16.215], [-7.676, 9.989, -16.213], [-5.985, 10.472, -16.196], [2.888, 3.741, -14.633], [-5.737, 5.936, -14.603], [-2.871, 5.255, -14.622], [-3.559, 8.101, -14.628], [0.012, 4.488, -14.622], [-7.216, 11.665, -14.58], [0.729, 1.615, -14.563], [-2.155, 2.334, -14.581], [-9.369, 9.494, -14.586], [-8.608, 6.606, -14.509], [-0.699, 7.388, -14.541], [-6.471, 8.793, -14.542], [-12.905, 8.611, -12.597], [0.496, 6.013, -12.613], [-4.442, 4.878, -12.582], [-0.546, 2.992, -12.605], [-4.696, 9.009, -12.548], [-7.821, 9.86, -12.55], [-10.014, 7.508, -12.045], [2.236, 2.338, -11.906], [-2.278, 6.802, -11.944], [-6.702, 6.574, -11.786], [-2.195, 2.279, -10.547], [-6.511, 8.63, -10.042], [-2.282, 8.704, -10.042], [-10.652, 8.953, -9.966], [-2.195, 4.737, -9.816], [2.153, 4.136, -9.795], [-4.403, 8.574, -8.456], [-12.843, 8.55, -8.44], [-4.45, 4.401, -8.436], [-8.532, 8.61, -8.384], [-0.055, 4.332, -8.28], [-0.004, 2.093, -6.882], [-8.652, 6.426, -6.891], [-8.61, 10.768, -6.855], [0.006, 6.552, -6.869], [-4.34, 6.488, -6.842], [-6.478, 10.797, -5.344], [-2.16, 6.478, -5.344], [-6.478, 6.478, -5.344], [2.16, 2.16, -5.344], [-2.16, 2.16, -5.344], [-10.797, 8.638, -3.818], [-6.478, 4.319, -3.818], [-6.478, 8.638, -3.818], [2.16, 4.319, -3.818], [-2.16, 4.319, -3.818], [-4.319, 8.638, -2.29], [0.0, 4.319, -2.29], [-4.319, 4.319, -2.29], [-8.638, 8.638, -2.29], [0.0, 0.0, -2.29], [-8.638, 6.478, -0.764], [0.0, 6.478, -0.764], [-4.319, 6.478, -0.764], [-8.638, 10.797, -0.764], [0.0, 2.16, -0.764], [-2.16, 6.478, 0.764], [2.16, 2.16, 0.764], [-2.16, 2.16, 0.764], [-6.478, 6.478, 0.764], [-6.478, 10.797, 0.764], [-6.478, 4.319, 2.29], [2.16, 4.319, 2.29], [-2.16, 4.319, 2.29], [-6.478, 8.638, 2.29], [-10.797, 8.638, 2.29], [0.0, 4.319, 3.818], [-8.638, 8.638, 3.818], [0.0, 0.0, 3.818], [-4.319, 4.319, 3.818], [-4.319, 8.638, 3.818], [0.0, 6.478, 5.344], [-8.638, 10.797, 5.344], [0.0, 2.16, 5.344], [-4.319, 6.478, 5.344], [-8.638, 6.478, 5.344], [2.182, 2.084, 6.876], [-6.473, 6.513, 6.873], [-6.482, 10.771, 6.874], [-2.16, 2.162, 6.838], [-2.182, 6.555, 6.877], [-2.483, 4.345, 8.327], [2.463, 4.295, 8.332], [-6.492, 8.642, 8.43], [-2.14, 8.714, 8.46], [-10.834, 8.57, 8.464], [-0.012, 4.316, 9.073], [-4.304, 8.704, 10.16], [-8.687, 8.592, 10.176], [-4.546, 4.399, 10.41], [-12.77, 8.566, 10.404], [-6.699, 6.726, 11.01], [-6.324, 10.558, 11.012], [-2.556, 6.576, 11.063], [0.606, 5.973, 11.104], [-10.479, 10.712, 11.074], [-0.684, 2.663, 11.104], [-8.686, 6.483, 12.927], [-6.526, 8.644, 12.963], [-0.774, 7.196, 13.025], [0.688, 1.452, 13.032], [-0.042, 4.326, 13.063], [-2.202, 2.169, 13.12], [-3.656, 7.915, 13.062], [-2.958, 5.051, 13.1], [-9.385, 9.374, 13.07], [-5.801, 5.742, 13.113], [-7.242, 11.548, 13.11], [2.87, 3.6, 13.106], [-4.855, 9.134, 14.665], [-7.007, 6.957, 14.678], [-6.038, 10.33, 14.677], [-5.329, 7.45, 14.678], [-8.188, 8.153, 14.668], [-7.496, 5.288, 14.673], [-7.714, 9.838, 14.68], [-1.25, 5.521, 14.704], [-9.867, 7.68, 14.677], [1.163, 3.132, 14.706], [0.425, 6.005, 14.717], [-1.721, 3.843, 14.72], [-2.451, 6.72, 14.704], [-0.513, 2.647, 14.718], [-3.41, 3.35, 14.726], [-1.976, 8.395, 14.7], [1.633, 4.81, 14.72], [-10.593, 10.568, 14.706], [-4.129, 6.242, 14.719], [-0.996, 0.984, 14.725], [-8.915, 11.047, 14.718], [-11.068, 8.893, 14.699], [-4.604, 4.548, 14.724], [-8.44, 12.741, 14.725], [-3.649, 7.929, 16.417], [-0.775, 7.201, 16.434], [-5.809, 5.766, 16.414], [-2.924, 5.049, 16.425], [-0.045, 4.327, 16.423], [2.836, 3.606, 16.424], [-7.235, 11.524, 16.417], [-2.204, 2.167, 16.433], [0.69, 1.45, 16.429], [-9.394, 9.36, 16.415], [-6.521, 8.645, 16.4], [-8.683, 6.483, 16.409], [-7.482, 5.288, 18.1], [-4.607, 4.567, 18.115], [-5.326, 7.446, 18.098], [-2.445, 6.725, 18.116], [0.435, 6.007, 18.113], [-1.0, 0.968, 18.106], [-11.077, 8.885, 18.11], [-1.725, 3.846, 18.11], [1.158, 3.128, 18.109], [-8.916, 11.047, 18.103], [-6.042, 10.322, 18.1], [-8.198, 8.164, 18.097], [-1.967, 8.406, 18.11], [-3.407, 3.365, 18.106], [-4.13, 6.243, 18.105], [-1.248, 5.524, 18.108], [1.636, 4.805, 18.11], [-8.436, 12.723, 18.112], [-9.879, 7.682, 18.097], [-0.525, 2.644, 18.112], [-10.6, 10.566, 18.113], [-7.719, 9.842, 18.095], [-4.847, 9.124, 18.097], [-7.002, 6.966, 18.099], [-3.652, 7.92, 19.799], [-0.762, 7.204, 19.807], [-5.802, 5.768, 19.809], [-2.922, 5.042, 19.812], [-0.047, 4.325, 19.801], [2.837, 3.606, 19.809], [-7.242, 11.519, 19.801], [-2.206, 2.166, 19.81], [0.675, 1.448, 19.808], [-9.393, 9.371, 19.794], [-6.522, 8.645, 19.814], [-8.681, 6.487, 19.79], [-7.484, 5.283, 21.502], [-4.603, 4.563, 21.51], [-5.322, 7.444, 21.51], [-2.444, 6.723, 21.507], [0.436, 6.005, 21.512], [-1.003, 0.969, 21.508], [-11.076, 8.89, 21.494], [-1.726, 3.845, 21.515], [1.155, 3.13, 21.508], [-8.92, 11.048, 21.5], [-6.038, 10.327, 21.504], [-8.199, 8.168, 21.499], [-1.968, 8.398, 21.501], [-3.408, 3.364, 21.516], [-4.125, 6.24, 21.504], [-1.248, 5.52, 21.516], [1.634, 4.805, 21.51], [-8.442, 12.724, 21.502], [-9.878, 7.686, 21.501], [-0.529, 2.646, 21.508], [-10.6, 10.567, 21.504], [-7.72, 9.847, 21.51], [-4.842, 9.121, 21.5], [-7.004, 6.961, 21.504], [-3.646, 7.912, 23.188], [-0.77, 7.196, 23.202], [-5.806, 5.757, 23.197], [-2.926, 5.035, 23.214], [-0.048, 4.326, 23.197], [2.836, 3.612, 23.195], [-7.234, 11.532, 23.192], [-2.205, 2.163, 23.201], [0.677, 1.448, 23.186], [-9.398, 9.378, 23.185], [-6.524, 8.647, 23.187], [-8.679, 6.487, 23.187]]}}, {"contact_face": "(10-11)", "contact_strains_percent": [4.5, -3.0], "area_angstrom2": 93.3, "formula": "As44B84In40Ta42", "electron_barrier_eV": -0.63, "hole_barrier_eV": 0.88, "interface_energy_J_per_m2": 1.37, "rough_electron_barriers_at_the_semiconductors_upper_and_lower_faces_from_the_field_in_its_middle_eV": [-0.69, -0.57], "k_mesh": [4, 2, 1], "largest_force_eV_per_angstrom": 0.055, "relaxation_settled": true, "thickest_mixed_layer_angstrom": 0.0, "contact_atoms": 126, "contact_atoms_over_3.6_angstrom_from_the_semiconductors": 84, "structure_from_the_learned_potential": {"lattice_angstrom": [[4.319, 4.319, 0.0], [-12.957, 8.638, 0.0], [0.105, -1.197, 38.469]], "species": ["B", "B", "B", "B", "B", "B", "B", "Ta", "Ta", "Ta", "Ta", "Ta", "Ta", "Ta", "B", "B", "B", "B", "B", "B", "B", "B", "B", "B", "B", "B", "B", "B", "Ta", "Ta", "Ta", "Ta", "Ta", "Ta", "Ta", "B", "B", "B", "B", "B", "B", "B", "As", "As", "As", "As", "In", "In", "In", "In", "In", "As", "As", "As", "As", "As", "In", "In", "In", "In", "In", "As", "As", "As", "As", "As", "In", "In", "In", "In", "In", "As", "As", "As", "As", "As", "In", "In", "In", "In", "In", "As", "As", "As", "As", "As", "In", "In", "In", "In", "In", "As", "As", "As", "As", "As", "In", "In", "In", "In", "In", "As", "As", "As", "As", "As", "In", "In", "In", "In", "In", "As", "As", "As", "As", "As", "In", "In", "In", "In", "In", "As", "As", "As", "As", "As", "B", "B", "B", "B", "B", "B", "B", "Ta", "Ta", "Ta", "Ta", "Ta", "Ta", "Ta", "B", "B", "B", "B", "B", "B", "B", "B", "B", "B", "B", "B", "B", "B", "Ta", "Ta", "Ta", "Ta", "Ta", "Ta", "Ta", "B", "B", "B", "B", "B", "B", "B", "B", "B", "B", "B", "B", "B", "B", "Ta", "Ta", "Ta", "Ta", "Ta", "Ta", "Ta", "B", "B", "B", "B", "B", "B", "B", "B", "B", "B", "B", "B", "B", "B", "Ta", "Ta", "Ta", "Ta", "Ta", "Ta", "Ta", "B", "B", "B", "B", "B", "B", "B"], "cartesian_positions_angstrom": [[-3.742, 2.786, -17.012], [-0.658, 2.777, -17.01], [-7.436, 11.408, -16.995], [-5.601, 7.095, -16.987], [2.428, 2.766, -16.98], [-2.509, 7.095, -16.973], [-8.686, 7.086, -16.97], [2.253, 5.212, -16.685], [-7.007, 5.215, -16.66], [-5.774, 9.523, -16.654], [-0.827, 5.225, -16.639], [-3.914, 5.225, -16.625], [-11.928, 9.523, -16.628], [-8.853, 9.539, -16.627], [-2.247, 3.379, -16.321], [0.836, 3.343, -16.297], [-9.025, 11.976, -16.29], [-7.201, 7.675, -16.288], [-1.007, 7.673, -16.288], [-4.1, 7.669, -16.284], [-10.254, 7.671, -16.278], [3.842, 4.449, -14.847], [-5.41, 4.47, -14.838], [0.775, 4.446, -14.836], [-2.314, 4.456, -14.803], [-10.336, 8.742, -14.775], [-7.253, 8.747, -14.754], [-4.172, 8.784, -14.752], [-3.714, 2.596, -14.688], [-0.708, 2.6, -14.676], [-7.435, 11.214, -14.663], [-5.631, 6.949, -14.65], [2.409, 2.623, -14.597], [-2.523, 6.96, -14.59], [-8.677, 6.866, -14.583], [2.282, 5.015, -14.308], [-6.963, 5.037, -14.276], [-5.744, 9.341, -14.266], [-0.782, 4.93, -14.163], [-11.915, 9.243, -14.157], [-3.884, 4.94, -14.154], [-8.824, 9.239, -14.122], [0.716, 1.877, -12.623], [-0.697, 6.203, -12.606], [-4.194, 6.183, -12.586], [-8.778, 10.539, -12.571], [-2.171, 2.126, -11.977], [-7.046, 6.566, -11.902], [-5.96, 10.744, -11.871], [-2.428, 6.484, -10.64], [-10.589, 10.783, -10.615], [-6.447, 8.644, -10.192], [-6.566, 4.617, -9.931], [2.21, 4.606, -9.905], [-2.223, 4.022, -9.865], [-10.709, 8.334, -9.84], [-4.423, 8.676, -8.434], [-8.494, 8.604, -8.435], [-0.01, 4.322, -8.41], [-4.404, 4.316, -8.356], [-12.89, 8.637, -8.341], [0.032, 2.176, -6.875], [-8.628, 6.478, -6.869], [-8.641, 10.76, -6.894], [-0.035, 6.463, -6.876], [-4.317, 6.51, -6.902], [-6.478, 10.797, -5.344], [-2.16, 6.478, -5.344], [-6.478, 6.478, -5.344], [2.16, 2.16, -5.344], [-2.16, 2.16, -5.344], [-10.797, 8.638, -3.818], [-6.478, 4.319, -3.818], [-6.478, 8.638, -3.818], [2.16, 4.319, -3.818], [-2.16, 4.319, -3.818], [-4.319, 8.638, -2.29], [0.0, 4.319, -2.29], [-4.319, 4.319, -2.29], [-8.638, 8.638, -2.29], [0.0, 0.0, -2.29], [-8.638, 6.478, -0.764], [0.0, 6.478, -0.764], [-4.319, 6.478, -0.764], [-8.638, 10.797, -0.764], [0.0, 2.16, -0.764], [-2.16, 6.478, 0.764], [2.16, 2.16, 0.764], [-2.16, 2.16, 0.764], [-6.478, 6.478, 0.764], [-6.478, 10.797, 0.764], [-6.478, 4.319, 2.29], [2.16, 4.319, 2.29], [-2.16, 4.319, 2.29], [-6.478, 8.638, 2.29], [-10.797, 8.638, 2.29], [0.0, 4.319, 3.818], [-8.638, 8.638, 3.818], [0.0, 0.0, 3.818], [-4.319, 4.319, 3.818], [-4.319, 8.638, 3.818], [0.0, 6.478, 5.344], [-8.638, 10.797, 5.344], [0.0, 2.16, 5.344], [-4.319, 6.478, 5.344], [-8.638, 6.478, 5.344], [2.166, 2.173, 6.818], [-6.488, 6.455, 6.859], [-6.471, 10.866, 6.852], [-2.16, 2.18, 6.873], [-2.162, 6.498, 6.825], [-6.554, 8.669, 8.328], [2.15, 4.285, 8.399], [-2.192, 4.383, 8.418], [-10.751, 8.724, 8.433], [-2.205, 8.588, 8.442], [-4.448, 8.502, 9.856], [-8.627, 12.829, 9.883], [-0.019, 4.203, 9.891], [-4.35, 4.225, 9.941], [-8.608, 8.639, 9.998], [-7.545, 10.84, 11.401], [-5.143, 6.417, 11.449], [0.54, 6.4, 11.468], [-0.283, 2.061, 11.484], [-8.491, 6.373, 11.49], [-7.477, 12.094, 13.139], [-5.552, 7.769, 13.146], [-8.682, 7.765, 13.151], [-3.745, 3.442, 13.164], [-0.632, 3.443, 13.165], [2.443, 3.381, 13.239], [-2.478, 7.697, 13.241], [-2.018, 1.528, 13.511], [-6.904, 5.83, 13.517], [-5.745, 10.168, 13.538], [-8.853, 10.171, 13.603], [-3.82, 5.846, 13.616], [1.099, 1.539, 13.621], [-0.816, 5.853, 13.627], [-2.212, 3.997, 13.672], [-10.258, 8.319, 13.677], [-7.149, 8.295, 13.711], [-5.298, 3.984, 13.745], [0.884, 3.984, 13.747], [3.935, 3.994, 13.756], [-4.039, 8.303, 13.754], [-4.138, 9.409, 15.213], [-7.234, 9.392, 15.22], [0.794, 5.085, 15.234], [-0.441, 0.769, 15.238], [-5.362, 5.084, 15.244], [-10.316, 9.378, 15.257], [-2.286, 5.06, 15.267], [-8.64, 7.529, 15.562], [-5.551, 7.542, 15.578], [-7.408, 11.85, 15.582], [-0.62, 3.224, 15.583], [-3.698, 3.216, 15.591], [2.471, 3.217, 15.634], [-2.458, 7.539, 15.636], [2.293, 5.665, 15.917], [-6.959, 5.665, 15.916], [-5.732, 9.979, 15.913], [-8.815, 9.969, 15.938], [-3.873, 5.661, 15.954], [-0.79, 5.656, 15.954], [1.056, 1.338, 15.952], [-2.124, 2.496, 17.308], [-10.146, 6.812, 17.305], [0.956, 2.497, 17.325], [-0.887, 6.815, 17.331], [-7.064, 6.815, 17.303], [-8.907, 11.129, 17.323], [-3.98, 6.818, 17.329], [0.786, 4.939, 17.664], [-7.239, 9.256, 17.658], [-0.45, 0.618, 17.669], [-2.301, 4.942, 17.681], [-4.156, 9.26, 17.656], [-10.32, 9.257, 17.673], [-5.388, 4.941, 17.674], [-0.627, 3.057, 18.015], [-8.647, 7.371, 18.009], [2.462, 3.05, 18.027], [-3.707, 3.056, 18.022], [-5.567, 7.374, 18.014], [-7.407, 11.687, 18.018], [-2.479, 7.374, 18.032], [-0.721, 4.189, 19.399], [-8.74, 8.499, 19.401], [2.368, 4.187, 19.389], [-3.804, 4.187, 19.408], [-5.659, 8.504, 19.393], [-11.82, 8.499, 19.403], [-2.576, 8.508, 19.4], [-2.127, 2.304, 19.734], [-5.826, 10.937, 19.746], [0.96, 2.301, 19.739], [-0.897, 6.626, 19.749], [-7.071, 6.616, 19.745], [-8.911, 10.932, 19.747], [-3.982, 6.621, 19.75], [0.779, 4.747, 20.087], [-7.24, 9.057, 20.097], [-0.446, 0.42, 20.091], [-2.305, 4.746, 20.11], [-4.164, 9.063, 20.098], [-10.323, 9.056, 20.109], [-5.392, 4.744, 20.104]]}, "structure_relaxed_in_r2scan": {"lattice_angstrom": [[4.319, 4.319, 0.0], [-12.957, 8.638, 0.0], [0.177, -1.253, 38.459]], "species": ["B", "B", "B", "B", "B", "B", "B", "Ta", "Ta", "Ta", "Ta", "Ta", "Ta", "Ta", "B", "B", "B", "B", "B", "B", "B", "B", "B", "B", "B", "B", "B", "B", "Ta", "Ta", "Ta", "Ta", "Ta", "Ta", "Ta", "B", "B", "B", "B", "B", "B", "B", "As", "As", "As", "As", "In", "In", "In", "In", "In", "As", "As", "As", "As", "As", "In", "In", "In", "In", "In", "As", "As", "As", "As", "As", "In", "In", "In", "In", "In", "As", "As", "As", "As", "As", "In", "In", "In", "In", "In", "As", "As", "As", "As", "As", "In", "In", "In", "In", "In", "As", "As", "As", "As", "As", "In", "In", "In", "In", "In", "As", "As", "As", "As", "As", "In", "In", "In", "In", "In", "As", "As", "As", "As", "As", "In", "In", "In", "In", "In", "As", "As", "As", "As", "As", "B", "B", "B", "B", "B", "B", "B", "Ta", "Ta", "Ta", "Ta", "Ta", "Ta", "Ta", "B", "B", "B", "B", "B", "B", "B", "B", "B", "B", "B", "B", "B", "B", "Ta", "Ta", "Ta", "Ta", "Ta", "Ta", "Ta", "B", "B", "B", "B", "B", "B", "B", "B", "B", "B", "B", "B", "B", "B", "Ta", "Ta", "Ta", "Ta", "Ta", "Ta", "Ta", "B", "B", "B", "B", "B", "B", "B", "B", "B", "B", "B", "B", "B", "B", "Ta", "Ta", "Ta", "Ta", "Ta", "Ta", "Ta", "B", "B", "B", "B", "B", "B", "B"], "cartesian_positions_angstrom": [[-3.757, 2.838, -17.016], [-0.671, 2.826, -17.009], [-7.449, 11.453, -16.992], [-5.618, 7.147, -16.98], [2.414, 2.803, -16.96], [-2.528, 7.134, -16.955], [-8.698, 7.138, -16.97], [2.234, 5.28, -16.672], [-7.024, 5.275, -16.645], [-5.786, 9.587, -16.644], [-0.832, 5.273, -16.625], [-3.921, 5.257, -16.618], [-11.946, 9.564, -16.618], [-8.867, 9.578, -16.616], [-2.257, 3.427, -16.32], [0.823, 3.396, -16.301], [-9.033, 12.018, -16.287], [-7.219, 7.725, -16.285], [-1.019, 7.72, -16.293], [-4.119, 7.723, -16.284], [-10.268, 7.717, -16.277], [3.846, 4.49, -14.861], [-5.41, 4.517, -14.843], [0.782, 4.494, -14.856], [-2.307, 4.493, -14.809], [-10.332, 8.774, -14.782], [-7.25, 8.775, -14.756], [-4.168, 8.83, -14.756], [-3.76, 2.689, -14.704], [-0.688, 2.665, -14.686], [-7.458, 11.28, -14.663], [-5.623, 7.0, -14.652], [2.402, 2.682, -14.585], [-2.543, 7.037, -14.587], [-8.687, 6.922, -14.593], [2.29, 5.05, -14.306], [-6.964, 5.071, -14.274], [-5.742, 9.379, -14.274], [-0.758, 4.958, -14.166], [-11.912, 9.269, -14.162], [-3.875, 4.976, -14.159], [-8.812, 9.266, -14.123], [0.702, 1.903, -12.614], [-0.624, 6.222, -12.582], [-4.208, 6.221, -12.586], [-8.766, 10.582, -12.561], [-2.146, 1.914, -12.008], [-7.096, 6.476, -11.898], [-5.909, 10.676, -11.902], [-2.408, 6.453, -10.692], [-10.566, 10.712, -10.631], [-6.436, 8.58, -10.204], [-6.545, 4.576, -9.922], [2.215, 4.522, -9.862], [-2.218, 3.971, -9.946], [-10.723, 8.27, -9.858], [-4.412, 8.65, -8.448], [-8.497, 8.572, -8.47], [-0.047, 4.292, -8.43], [-4.36, 4.288, -8.384], [-12.872, 8.605, -8.329], [0.028, 2.159, -6.861], [-8.63, 6.459, -6.862], [-8.64, 10.721, -6.879], [-0.034, 6.441, -6.872], [-4.315, 6.484, -6.893], [-6.478, 10.797, -5.344], [-2.16, 6.478, -5.344], [-6.478, 6.478, -5.344], [2.16, 2.16, -5.344], [-2.16, 2.16, -5.344], [-10.797, 8.638, -3.818], [-6.478, 4.319, -3.818], [-6.478, 8.638, -3.818], [2.16, 4.319, -3.818], [-2.16, 4.319, -3.818], [-4.319, 8.638, -2.29], [0.0, 4.319, -2.29], [-4.319, 4.319, -2.29], [-8.638, 8.638, -2.29], [0.0, 0.0, -2.29], [-8.638, 6.478, -0.764], [0.0, 6.478, -0.764], [-4.319, 6.478, -0.764], [-8.638, 10.797, -0.764], [0.0, 2.16, -0.764], [-2.16, 6.478, 0.764], [2.16, 2.16, 0.764], [-2.16, 2.16, 0.764], [-6.478, 6.478, 0.764], [-6.478, 10.797, 0.764], [-6.478, 4.319, 2.29], [2.16, 4.319, 2.29], [-2.16, 4.319, 2.29], [-6.478, 8.638, 2.29], [-10.797, 8.638, 2.29], [0.0, 4.319, 3.818], [-8.638, 8.638, 3.818], [0.0, 0.0, 3.818], [-4.319, 4.319, 3.818], [-4.319, 8.638, 3.818], [0.0, 6.478, 5.344], [-8.638, 10.797, 5.344], [0.0, 2.16, 5.344], [-4.319, 6.478, 5.344], [-8.638, 6.478, 5.344], [2.166, 2.166, 6.84], [-6.485, 6.48, 6.877], [-6.473, 10.898, 6.887], [-2.162, 2.205, 6.895], [-2.162, 6.494, 6.845], [-6.523, 8.691, 8.337], [2.134, 4.308, 8.364], [-2.215, 4.394, 8.44], [-10.801, 8.743, 8.47], [-2.213, 8.609, 8.415], [-4.415, 8.508, 9.906], [-8.716, 12.824, 9.954], [-0.015, 4.23, 9.899], [-4.393, 4.228, 9.983], [-8.604, 8.64, 9.995], [-7.591, 10.865, 11.374], [-5.138, 6.458, 11.443], [0.5, 6.41, 11.449], [-0.25, 2.119, 11.475], [-8.519, 6.408, 11.469], [-7.494, 12.08, 13.158], [-5.591, 7.768, 13.173], [-8.705, 7.762, 13.185], [-3.766, 3.442, 13.197], [-0.668, 3.456, 13.187], [2.419, 3.376, 13.251], [-2.504, 7.686, 13.248], [-2.031, 1.499, 13.528], [-6.936, 5.782, 13.545], [-5.732, 10.121, 13.574], [-8.851, 10.132, 13.605], [-3.839, 5.804, 13.628], [1.087, 1.494, 13.618], [-0.82, 5.832, 13.627], [-2.24, 4.012, 13.69], [-10.279, 8.323, 13.703], [-7.172, 8.297, 13.732], [-5.329, 3.979, 13.747], [0.861, 3.976, 13.77], [3.91, 3.985, 13.76], [-4.063, 8.284, 13.769], [-4.144, 9.387, 15.236], [-7.246, 9.382, 15.234], [0.784, 5.072, 15.243], [-0.434, 0.756, 15.242], [-5.361, 5.07, 15.254], [-10.317, 9.367, 15.268], [-2.289, 5.046, 15.279], [-8.646, 7.52, 15.555], [-5.568, 7.529, 15.57], [-7.418, 11.843, 15.578], [-0.629, 3.211, 15.58], [-3.702, 3.205, 15.593], [2.459, 3.216, 15.624], [-2.473, 7.537, 15.628], [2.288, 5.658, 15.912], [-6.963, 5.654, 15.921], [-5.738, 9.969, 15.922], [-8.819, 9.965, 15.938], [-3.88, 5.656, 15.953], [-0.792, 5.649, 15.95], [1.058, 1.334, 15.947], [-2.112, 2.479, 17.31], [-10.136, 6.79, 17.306], [0.967, 2.474, 17.322], [-0.87, 6.788, 17.331], [-7.05, 6.792, 17.305], [-8.892, 11.104, 17.324], [-3.97, 6.79, 17.33], [0.801, 4.916, 17.678], [-7.219, 9.225, 17.683], [-0.422, 0.593, 17.674], [-2.281, 4.912, 17.716], [-4.136, 9.219, 17.67], [-10.292, 9.208, 17.698], [-5.356, 4.907, 17.691], [-0.612, 3.044, 18.008], [-8.635, 7.354, 18.005], [2.48, 3.046, 18.01], [-3.688, 3.044, 18.015], [-5.551, 7.361, 18.005], [-7.391, 11.674, 18.01], [-2.459, 7.369, 18.016], [-0.688, 4.182, 19.4], [-8.709, 8.488, 19.407], [2.407, 4.167, 19.389], [-3.77, 4.184, 19.414], [-5.624, 8.488, 19.393], [-11.786, 8.492, 19.408], [-2.54, 8.494, 19.41], [-2.095, 2.313, 19.711], [-5.798, 10.936, 19.725], [0.994, 2.307, 19.73], [-0.869, 6.639, 19.743], [-7.038, 6.624, 19.723], [-8.88, 10.939, 19.744], [-3.954, 6.639, 19.745], [0.812, 4.752, 20.082], [-7.209, 9.056, 20.097], [-0.403, 0.425, 20.086], [-2.268, 4.746, 20.111], [-4.127, 9.074, 20.092], [-10.283, 9.053, 20.11], [-5.351, 4.752, 20.101]]}}], "notes_on_the_results": {"notes": ["in cells 1, 2 and 3 the two interfaces together are rich in the semiconductor's anions, as the search could choose among a face's endings and add atoms; a real contact with fewer to draw on could have another barrier", "at electron barriers under 0.11 eV the Fermi level is inside r²SCAN's own conduction band, whose electrons may hold the barrier up", "the search could add or remove atoms at the chemical potentials given, as if from a reservoir, and the interface energy includes what that gained; had the two crystals been their only source, with pure elements left over, the same cells would give 2.16 J/m², or less if those elements reacted in turn"]}, "run_times": ["structure search with the learned potential PET-MAD, 4 runs (84 to 243 atoms): 564 to 1,301 s each on 16 vCPUs (AMD EPYC, Intel Xeon).", "r²SCAN relaxation in our DFT code, 2 runs (210 to 228 atoms): 571 to 1,044 s each on 16 vCPUs (AMD EPYC, Intel Xeon).", "r²SCAN single point in our DFT code (228 atoms): 678 s on 60 vCPUs (AMD EPYC).", "r²SCAN relaxation in our DFT code (243 atoms): 615 s on 60 vCPUs (AMD EPYC).", "r²SCAN single point in our DFT code, 2 runs (210 to 243 atoms): 195 s each on 60 vCPUs (AMD EPYC)."]}